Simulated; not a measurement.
{"property": "migration barrier of a dopant or an impurity", "host": "MgO", "host_structure": "rock-salt", "guest": "Pt", "defect": "interstitial Pt", "charge": 0, "unpaired_electrons": 0, "choice_of_charge": "A rough first look in r²SCAN tried the charges +2, +1 and 0. This one was taken as the lowest of those over part of the gap. It needn't be the stable one at a given Fermi level.", "definition": "The highest point of the lowest path that was found on which the guest can travel without end in at least one direction, counted from the defect's lowest form (a form is a relaxed local minimum), at a fixed charge and spin. As for diffusion in equilibrium, the path needn't pass through that form, though a guest that starts there has to get out of it first. The guest may take a host atom's site while that atom stays beside it (within 3.3 Å for the lowest form, unless the path has a lower one, and about 4.7 Å on the way, or 0.3 Å more in the larger cell). It leaves out the energy to form the defect, and any trapping at others.", "method": "Plane-wave PAW DFT in our DFT code, on the host's r²SCAN lattice, with the supercell fixed and all atoms free. Forms were relaxed from many starts and joined by climbing-image elastic bands, in r²SCAN at 420 eV, in 128 sites with one mean-value k-point. The search then went on from its low forms and hops in 250 sites with the Γ point. In all it took 69 relaxations and 41 bands in r²SCAN. r²SCAN's barrier is from single points on the deciding structures, at 520 eV with one mean-value k-point. HSE06's adds to each of those the change from r²SCAN to HSE06 in the 128-site cell, where both relaxed the forms and the bands. HSE06 had no search of its own. The barrier has no spin polarisation. Single points at 420 eV, with the searches' k-points, then tested the lowest form and the highest saddle against r²SCAN's triplet and, if that lay under 2.5 eV above, against a start with opposite spins. Warnings about magnetism can come from those. There is no zero-point, thermal, spin–orbit or added dispersion term.", "known_errors": "Against measured barriers of interstitials, r²SCAN missed 13 in covalent semiconductors, mostly silicon, by 0.11 eV on average (at worst 0.75 too low); 5 of H, Li and He in TiO₂, SnO₂ and In₂O₃ by 0.42 eV on average (at worst 1.15 too low); and 10 loosely measured ones, most in nitrides, by 0.43 eV on average (at worst 1.15 too low). HSE06 did about as well. None was of a halogen or in HfO₂, ZrO₂ or Al₂O₃, and a measured barrier can include trapping or be along a harder direction. The search can miss a lower form or path. A second one, with other random starts and twice the effort, moved 3 of 97 barriers by over 0.1 eV. VASP, on the same structures, came within 0.02 eV of 18 r²SCAN barriers of closed-shell defects in hosts with a gap, on average, and 0.11 at worst.", "migration_barrier_eV": {"r2SCAN": 0.92, "HSE06": 0.89}, "r2SCAN_barrier_is_for_travel": "in all three dimensions", "directions": {"about": "These are r²SCAN's as relaxed, and those by extent count from form A. Directions and planes are in the conventional cell, and stand for their equivalents, which together may span more dimensions than one path does. All but the lowest had a lighter search, and so are upper bounds.", "r2SCAN_barriers_by_extent_of_travel_eV": {"in all three dimensions": 0.92}}, "path": {"about": "Structures and energies here are r²SCAN's as relaxed, before the final single points, and energies count from form A. A letter stands for all of a form's copies by symmetry, and a hop may be taken either way. Up to five of the lowest forms are listed, with those on the path. Other atoms than those named may lie well off their sites.", "forms": {"A": {"r2SCAN_energy_eV": 0.0, "is": "Pt between the sites. Nearest to the guest are 2 O at 1.96 Å and 2 Mg at 2.20 Å."}}, "hops": [{"hop": 1, "between": ["A", "A"], "largest_moves": "Pt by 1.2 Å", "r2SCAN_energies_along_it_eV": [0.0, 0.24, 0.92, 0.24, 0.0], "is_the_highest": true, "its_moments_or_occupations_change_on_the_way": true}, {"hop": 2, "between": ["A", "A"], "largest_moves": "Mg by 0.6 Å and Mg by 0.6 Å", "r2SCAN_energies_along_it_eV": [0.0, 0.04, 0.05, 0.03, 0.0]}], "a_sequence_of_hops_that_repeats": [1, 2], "at_the_highest_saddle": "Nearest to the guest are 1 O at 1.96 Å, 3 Mg at 2.19 to 2.30 Å and 2 O at 2.23 Å."}, "r2SCAN_as_relaxed_by_sites_in_the_supercell_eV": {"128": 0.93, "250": 0.92, "128, for the larger cell's form and saddle": 0.96}, "structures": {"about": "The cells are the host's r²SCAN ones. The atoms are those within 4.5 Å of the guest, in Å from it, as r²SCAN relaxed them. The saddle needn't lie beside the lowest form.", "space_group": "Fm-3m (225)", "conventional_cell_ang": [[4.204, 0.0, 0.0], [0.0, 4.204, 0.0], [0.0, 0.0, 4.204]], "supercell_ang": [[0.0, 10.511, 10.511], [10.511, 0.0, 10.511], [10.511, 10.511, 0.0]], "lowest_form": ["Pt 0.00 0.00 0.00", "O 0.13 1.38 -1.38", "O 0.13 -1.38 1.38", "Mg 0.45 -1.52 -1.52", "Mg 0.45 1.52 1.52", "Mg -1.99 1.09 -1.09", "Mg -1.99 -1.09 1.09", "O -2.06 -1.15 -1.14", "O -2.06 1.15 1.15", "Mg 2.23 1.06 -1.06", "Mg 2.23 -1.06 1.06", "O 2.38 1.18 1.18", "O 2.38 -1.18 -1.18", "Mg 0.16 1.07 -3.27", "Mg 0.16 3.27 -1.07", "Mg 0.16 -3.27 1.07", "Mg 0.16 -1.07 3.27", "O 0.18 -1.10 -3.32", "O 0.18 -3.32 -1.10", "O 0.18 3.32 1.10", "O 0.18 1.10 3.32", "Mg -1.96 -1.06 -3.18", "Mg -1.96 -3.18 -1.06", "Mg -1.96 3.18 1.06", "Mg -1.96 1.06 3.18", "O -1.96 1.05 -3.20", "O -1.96 3.20 -1.05", "O -1.96 -3.20 1.05", "O -1.96 -1.05 3.20", "O 2.28 1.04 -3.19", "O 2.28 3.19 -1.04", "O 2.28 -3.19 1.04", "O 2.28 -1.04 3.19", "Mg 2.36 -1.05 -3.25", "Mg 2.36 3.25 1.05", "Mg 2.36 -3.26 -1.05", "Mg 2.36 1.05 3.26", "O -4.05 1.06 -1.06", "O -4.05 -1.06 1.06", "Mg -4.05 -1.07 -1.06", "Mg -4.06 1.07 1.07"], "highest_saddle": ["Pt 0.00 0.00 0.00", "O -0.88 -0.88 -1.51", "Mg -1.04 -1.04 1.62", "O -0.54 1.76 1.27", "O 1.76 -0.54 1.27", "Mg 1.82 -0.67 -1.25", "Mg -0.67 1.82 -1.25", "Mg 1.62 1.62 1.13", "O 1.66 1.66 -1.12", "Mg -0.56 -2.71 -1.04", "Mg -2.71 -0.56 -1.04", "O -2.82 -0.61 1.17", "O -0.61 -2.82 1.17", "Mg -2.61 1.54 1.08", "Mg 1.54 -2.61 1.08", "O -2.69 1.59 -1.05", "O 1.59 -2.69 -1.05", "Mg -0.57 -0.57 -3.30", "O -0.59 -0.59 3.36", "O -0.56 1.58 -3.20", "O 1.58 -0.56 -3.20", "Mg -0.54 1.56 3.23", "Mg 1.56 -0.55 3.23", "Mg 1.57 1.57 -3.16", "Mg -0.55 3.71 1.10", "Mg 3.71 -0.55 1.10", "O 1.57 1.57 3.23", "O -0.56 3.73 -1.05", "O 3.73 -0.56 -1.05", "O -2.73 -2.73 -1.01", "Mg -2.79 -2.79 1.05", "Mg 1.58 3.68 -1.04", "Mg 3.68 1.58 -1.04", "O 1.57 3.68 1.08", "O 3.68 1.57 1.08", "O -2.74 -0.55 -3.23", "O -0.55 -2.74 -3.23", "Mg -2.80 -0.53 3.32", "Mg -0.53 -2.80 3.32", "Mg -2.70 1.53 -3.17", "Mg 1.53 -2.70 -3.17", "O -2.67 1.53 3.21", "O 1.54 -2.67 3.21"]}, "warnings_in_any_run_including_those_set_aside": {"cutoff_below_recommended": "The cutoff of 420 eV is below the recommended 500 eV.", "changed_orbitals": "An atom's p, d or f electrons moved to other orbitals or atoms between two SCF runs.", "neb_electronic_states": "The barrier may be based on energies from two different electronic states.", "neb_end_point": "The last end point is at least 0.016 eV higher than another geometry on the same side of the energy maximum, so the barrier from this end point is underestimated.", "lost_moment": "An atom or the cell lost its initial magnetic moment."}, "run_times": ["a first look at one charge, with several r²SCAN relaxations side by side, in our DFT code (129 atoms): 365 s on 16 vCPUs (AMD EPYC).", "a stretch of the search, which is many r²SCAN relaxations and elastic bands, in our DFT code, 2 runs (129 to 251 atoms): 704 to 4,478 s each on 16 vCPUs (AMD EPYC).", "r²SCAN single point, in our DFT code, 2 runs (129 atoms): 28 to 36 s each on 16 vCPUs (AMD EPYC).", "r²SCAN single point, at the higher cutoff and on the finer mesh, in our DFT code, 2 runs (251 atoms): 51 to 60 s each on 16 vCPUs (AMD EPYC).", "relaxations in r²SCAN and then in HSE06, in our DFT code (129 atoms): 109 s on 16 vCPUs (AMD EPYC).", "elastic bands in r²SCAN and then in HSE06, with their ends' relaxations, in our DFT code (129 atoms): 419 s on 16 vCPUs (AMD EPYC).", "HSE06 single point, in our DFT code (129 atoms): 73 s on 16 vCPUs (AMD EPYC).", "r²SCAN single points that test a closed shell against spin-polarised states, in our DFT code, 3 runs (129 to 251 atoms): 85 to 206 s each on 16 vCPUs (AMD EPYC)."]}